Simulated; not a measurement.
{"conductor": "TiSi (FeB type)", "space_group": "Pnma (62)", "shape": "a free-standing (010) film", "atoms_in_the_bare_cut's_repeat": "Ti16Si16", "nominal_thickness_nm_at_r²SCAN's_lattice": 1.45, "series": ["The (010) films of TiSi (FeB type)"], "about": "The ballistic conductance counts the channels that are open along the current, with the atoms at rest. It's the most that this perfect periodic structure could pass, with ideal contacts, and isn't a resistivity: a real line conducts far less once it's longer than a mean free path, and roughness can scatter its surface's states most.", "method": "Plane-wave PAW DFT in VASP, in r²SCAN, PBEsol and RPBE, at 450 eV, with the datasets Si and Ti_pv, about 15 Å of vacuum and no dipole correction. The structure is r²SCAN's, and in PBEsol and RPBE it's scaled evenly to that method's own bulk volume, without being relaxed again. The self-consistent run, which gives the work function, has a Gaussian smearing of 0.06 eV, and k-points that span 60 Å or more. In its fixed potential we took the bands and their slopes at 63 k-points in r²SCAN. Our own script then continued each level linearly across its cell of that mesh, found the chemical potential at 300 K, and averaged the number of open channels over the electrons' energies. The bulk's values are calculated likewise, along the same direction. The nominal thickness is that of a layer that holds the conductor's atoms at the bulk's mean volume for an atom. The excess energy is at 0 K, over as much of the bulk crystal as its atoms make. 1 fΩ m² is 10⁻¹⁵ Ω m², and one quantum is 77.5 µS.", "structure_found_by": "It's a flat cut through the crystal. It keeps r²SCAN's bulk lattice along its plane, in the shortest repeat. PBEsol relaxed all its atoms, both as cut and from a shaken start with no symmetry. The shaken one ended no lower, to within 9 meV, so r²SCAN then relaxed the other. Longer repeats and other packings weren't searched, so it needn't be the lowest form, and a real film might reconstruct or break up. r²SCAN's relaxation has 0.1 eV of smearing, and k-points that span 40 Å or more. With those it also tried a start with parallel moments and one with mixed signs. No moment of 0.1 μB stayed that lowers the cell by 3 meV, so the final runs start with no spin.", "tests": "Our sums gave free electrons' exact conductance within 1% in one, two and three dimensions, but they can miscount at a node or a small gap, usually upwards, unless the mesh there is very fine. Several metals' bulk conductances are within about 1% of those that a second code, our DFT code, gave by another method, and CoSi's and CuAl2's within 3%. A finer mesh moved most tested bulks' by at most about 1%. In seven films, of Cu, Ru, Mo, NiAl, MoP, CoSi and NbAs, a cutoff of 600 eV, 5 Å more vacuum, denser k-points or a finer mesh for the bands moved r²SCAN's conductance by at most 1.1%, its excess energy by 0.4% and its work function by 0.03 eV (0.7%). ", "lab_check": "The conductance hasn't been checked against measurements. The work functions missed our check, on 24 clean faces of ten elements, in films of 1.5 nm or more, against Derry, Kern and Worth's recommended values (as arXiv:1902.07811 quotes them). On average r²SCAN's were 0.28 eV (5.9%) off, PBEsol's 0.20 eV (4.2%) and RPBE's 0.41 eV (8.7%), mostly too low, where our mark was 5%. Their changes between faces were 38 to 43% off, against a mark of 35%, though about 89% had the right sign.", "results": {"r²SCAN": {"ballistic_conductance_along": {"[001]": {"in_quanta_of_2e2_over_h_per_nm_of_width": 4.54, "per_area_of_the_cross_section_per_fOhm_m2": 0.242, "the_bulk's_per_fOhm_m2": 0.232, "over_the_bulk's": 1.04, "quanta_with_the_chemical_potential_shifted_by_eV": {"-0.2": 4.38, "-0.1": 3.58, "+0.1": 5.66, "+0.2": 7.09}, "conductivity_over_the_bulk's_if_all_states_had_one_lifetime": 0.626}, "[100]": {"in_quanta_of_2e2_over_h_per_nm_of_width": 3.77, "per_area_of_the_cross_section_per_fOhm_m2": 0.201, "the_bulk's_per_fOhm_m2": 0.239, "over_the_bulk's": 0.843, "quanta_with_the_chemical_potential_shifted_by_eV": {"-0.2": 5.36, "-0.1": 3.83, "+0.1": 3.76, "+0.2": 4.8}, "conductivity_over_the_bulk's_if_all_states_had_one_lifetime": 0.479}}, "density_of_states_at_the_chemical_potential_per_eV_and_atom_of_the_conductor": 0.407, "the_bulk's_density_of_states": 0.239, "work_function_eV": 3.95, "excess_energy_eV_per_atom": 0.256, "excess_energy_per_nominal_surface_J_m2": 2.02}, "PBEsol": {"lengths_scaled_by": 0.9945, "ballistic_conductance_along": {"[001]": {"in_quanta_of_2e2_over_h_per_nm_of_width": 4.53, "per_area_of_the_cross_section_per_fOhm_m2": 0.243, "the_bulk's_per_fOhm_m2": 0.245, "over_the_bulk's": 0.99, "quanta_with_the_chemical_potential_shifted_by_eV": {"-0.2": 4.68, "-0.1": 3.61, "+0.1": 6.12, "+0.2": 7.59}, "conductivity_over_the_bulk's_if_all_states_had_one_lifetime": 0.578}, "[100]": {"in_quanta_of_2e2_over_h_per_nm_of_width": 3.97, "per_area_of_the_cross_section_per_fOhm_m2": 0.213, "the_bulk's_per_fOhm_m2": 0.254, "over_the_bulk's": 0.839, "quanta_with_the_chemical_potential_shifted_by_eV": {"-0.2": 5.8, "-0.1": 4.22, "+0.1": 4.13, "+0.2": 5.04}, "conductivity_over_the_bulk's_if_all_states_had_one_lifetime": 0.482}}, "density_of_states_at_the_chemical_potential_per_eV_and_atom_of_the_conductor": 0.444, "the_bulk's_density_of_states": 0.261, "work_function_eV": 4.01, "excess_energy_eV_per_atom": 0.274, "excess_energy_per_nominal_surface_J_m2": 2.19}, "RPBE": {"lengths_scaled_by": 1.0103, "ballistic_conductance_along": {"[001]": {"in_quanta_of_2e2_over_h_per_nm_of_width": 4.61, "per_area_of_the_cross_section_per_fOhm_m2": 0.243, "the_bulk's_per_fOhm_m2": 0.235, "over_the_bulk's": 1.04, "quanta_with_the_chemical_potential_shifted_by_eV": {"-0.2": 4.76, "-0.1": 3.65, "+0.1": 5.87, "+0.2": 7.26}, "conductivity_over_the_bulk's_if_all_states_had_one_lifetime": 0.601}, "[100]": {"in_quanta_of_2e2_over_h_per_nm_of_width": 3.88, "per_area_of_the_cross_section_per_fOhm_m2": 0.205, "the_bulk's_per_fOhm_m2": 0.243, "over_the_bulk's": 0.842, "quanta_with_the_chemical_potential_shifted_by_eV": {"-0.2": 5.75, "-0.1": 4.21, "+0.1": 3.93, "+0.2": 4.82}, "conductivity_over_the_bulk's_if_all_states_had_one_lifetime": 0.478}}, "density_of_states_at_the_chemical_potential_per_eV_and_atom_of_the_conductor": 0.473, "the_bulk's_density_of_states": 0.273, "work_function_eV": 3.82, "excess_energy_eV_per_atom": 0.225, "excess_energy_per_nominal_surface_J_m2": 1.74}}, "agreement_on_the_conductance_per_area": {"[001]": {"range_across_methods_as_percent_of_their_mean": 0, "it_is": "within 3% of the bulk's in at least one method"}, "[100]": {"range_across_methods_as_percent_of_their_mean": 6, "it_is": "below the bulk's in every method"}}, "inside_the_film": {"about": "In r²SCAN. The shares of the conductance along [001] weigh each state by its projections on the atoms' spheres, which favour d orbitals.", "layers": 8, "spacings_of_the_top_layers_in_the_bulk_and_here_A": [[1.817, 1.767], [1.817, 1.833], [1.817, 1.816]], "percent_of_the_conductance_by_layer_from_the_top": [["Ti2Si2", 21.7], ["Ti2Si2", 9.6], ["Ti2Si2", 10.0], ["Ti2Si2", 8.7], ["Ti2Si2", 8.7], ["Ti2Si2", 10.0], ["Ti2Si2", 9.6], ["Ti2Si2", 21.7]]}, "structure_in_r²SCAN": {"repeat_A": [[4.9922, 0.0, 0.0], [0.0, 6.5106, 0.0]], "currents'_directions": {"[001]": [1.0, 0.0, 0.0], "[100]": [0.0, 1.0, 0.0]}, "atoms_A": [["Si", 6.948, 6.267, 7.391], ["Si", 5.532, 9.523, 7.391], ["Ti", 4.431, 5.394, 7.662], ["Ti", 3.057, 8.65, 7.662], ["Si", 3.203, 6.798, 9.335], ["Si", 4.286, 10.053, 9.335], ["Ti", 5.612, 7.665, 9.254], ["Ti", 1.876, 4.41, 9.254], ["Si", 6.755, 6.225, 11.122], ["Si", 5.725, 9.48, 11.122], ["Ti", 4.345, 5.363, 11.132], ["Ti", 3.144, 8.618, 11.132], ["Si", 3.211, 6.794, 12.946], ["Si", 4.277, 10.049, 12.946], ["Ti", 5.624, 7.655, 12.94], ["Ti", 1.864, 4.4, 12.94], ["Si", 6.773, 6.227, 14.754], ["Si", 5.707, 9.483, 14.754], ["Ti", 4.361, 5.366, 14.76], ["Ti", 3.128, 8.621, 14.76], ["Si", 3.229, 6.796, 16.578], ["Si", 4.259, 10.052, 16.578], ["Ti", 5.64, 7.659, 16.568], ["Ti", 1.849, 4.403, 16.568], ["Si", 6.782, 6.223, 18.365], ["Si", 5.699, 9.478, 18.365], ["Ti", 4.372, 5.356, 18.446], ["Ti", 3.116, 8.611, 18.446], ["Si", 3.036, 6.754, 20.309], ["Si", 4.452, 10.009, 20.309], ["Ti", 5.553, 7.627, 20.038], ["Ti", 1.935, 4.371, 20.038]]}, "run_times": ["r²SCAN relaxation of a bulk crystal, in VASP, 2 runs (8 atoms): 117 to 236 s each on 16 vCPUs (AMD EPYC).", "r²SCAN bands of a bulk crystal, in VASP (8 atoms): 3,842 s on 32 vCPUs (AMD EPYC).", "PBEsol relaxation of a bulk crystal, in VASP, 2 runs (8 atoms): 34 to 178 s each on 16 vCPUs (Intel Xeon).", "PBEsol bands of a bulk crystal, in VASP (8 atoms): 1,099 s on 32 vCPUs (AMD EPYC).", "RPBE relaxation of a bulk crystal, in VASP, 2 runs (8 atoms): 49 to 155 s each on 16 vCPUs (AMD EPYC, Intel Xeon).", "RPBE bands of a bulk crystal, in VASP (8 atoms): 1,544 s on 32 vCPUs (AMD EPYC).", "PBEsol relaxation of a film, in VASP, 2 runs (32 atoms): 1,428 to 1,569 s each on 32 vCPUs (AMD EPYC, Intel Xeon).", "r²SCAN relaxation of a film, in VASP (32 atoms): 2,487 s on 32 vCPUs (Intel Xeon).", "r²SCAN single point of a film, in VASP, 2 runs (32 atoms): 1,658 to 3,832 s each on 32 vCPUs (AMD EPYC, Intel Xeon).", "r²SCAN bands of a film, in VASP (32 atoms): 4,610 s on 32 vCPUs (AMD EPYC).", "r²SCAN single point of a bulk crystal, in VASP (8 atoms): 557 s on 16 vCPUs (AMD EPYC).", "PBEsol bands of a film, in VASP (32 atoms): 1,705 s on 32 vCPUs (Intel Xeon).", "PBEsol single point of a bulk crystal, in VASP (8 atoms): 187 s on 16 vCPUs (AMD EPYC).", "RPBE bands of a film, in VASP (32 atoms): 1,678 s on 32 vCPUs (AMD EPYC).", "RPBE single point of a bulk crystal, in VASP (8 atoms): 165 s on 16 vCPUs (AMD EPYC)."]}